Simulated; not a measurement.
{"formula": "Ba4ZnBi4", "space_group": "P4_2/nmc", "property": "relaxed structure and formation energy", "method": {"name": "r²SCAN+rVV10", "program": "our DFT code"}, "notes": ["A learned potential took the relaxation's first steps, and DFT finished it. No distortion of lower symmetry was looked for, except any that an order of spins or orbitals brings, so the crystal may be unstable against one.", "The hull is built from a list of measured and predicted phases of these elements, in the same method. Most of those were relaxed by a learned potential and then loosely by DFT, which in a few left the potential's cell as it was.", "Without spin–orbit coupling, which lowers free atoms of Tl, Pb, Bi and Po, the cohesive energy is too high.", "The states at the Fermi level are averaged over about 0.1 eV.", "The formation energy is relative to bcc Ba, hcp Zn and rhombohedral Bi.", "Our list of phases has no other structure of this formula, so none was compared."], "structure": {"origin_choice": 2, "cell": {"a": 10.091, "c": 7.223}, "sites": [["Ba", "8g", 0.25, 0.0127, 0.5448], ["Zn", "2a", 0.75, 0.25, 0.75], ["Bi", "8g", 0.25, 0.517, 0.0428]], "relaxed_in": "r²SCAN+rVV10", "before_relaxation": {"source": "a calculated one from the Alexandria database", "space_group": "P4_2/nmc", "origin_choice": 2, "cell": {"a": 10.216, "c": 7.33}, "sites": [["Ba", "8g", 0.25, 0.0118, 0.5446], ["Zn", "2a", 0.75, 0.25, 0.75], ["Bi", "8g", 0.25, 0.5159, 0.0419]]}}, "values": {"formation_energy_eV_per_atom": -0.919, "energy_above_hull_meV_per_atom": 93, "cohesive_energy_eV_per_atom": 3.23, "band_gap_eV": 0.0, "states_at_fermi_level_per_eV_per_atom": 0.77, "unenhanced_sommerfeld_coefficient_mJ_per_K2_per_mol_of_atoms": 1.81, "density_g_per_cm3": 6.55, "volume_Å3_per_atom": 40.86, "magnetic_order": "none", "formation_energy_with_spin_orbit_eV_per_atom": -0.966, "band_gap_with_spin_orbit_eV": 0.0, "states_at_fermi_level_with_spin_orbit_per_eV_per_atom": 0.76, "dimensions_of_bonding": 3, "is_polar": false, "nearest_neighbours_Å": {"Zn–Bi": 2.79, "Ba–Zn": 3.4}, "neighbours": {"Ba": "1 Zn at 3.40 Å and 6 Bi (4 at 3.60, 1 at 3.61 and 1 at 3.64 Å)", "Zn": "4 Bi at 2.79 Å and 4 Ba at 3.40 Å", "Bi": "1 Zn at 2.79 Å and 6 Ba (4 at 3.60, 1 at 3.61 and 1 at 3.64 Å)"}, "lowest_mixture_of_other_formulas": [{"formula": "Ba2ZnBi2", "space_group": "Ibam", "share_of_atoms": 0.556, "formation_energy_eV_per_atom": -0.938, "structure_is_from": "the Materials Project"}, {"formula": "Ba11Bi10", "space_group": "Immm", "share_of_atoms": 0.359, "formation_energy_eV_per_atom": -1.142, "structure_is_by_analogy": true}, {"formula": "Ba2Bi3", "space_group": "Immm", "share_of_atoms": 0.086, "formation_energy_eV_per_atom": -0.952, "structure_is_from": "the Materials Project"}], "energy_above_that_mixture_meV_per_atom": 93}, "notes_on_the_results": {"notes": ["The values with spin–orbit coupling rest on a further run, with no atom moved. All the others leave it out. In our tests on six compounds, our DFT code and VASP differed by 0.01 eV per atom on average in the coupling's effect on the formation energy. The coupling's change in the states at the Fermi level is only rough, above all near a band's edge, since its tetrahedra aren't corrected for the bands' curvature.", "No lower state came from starting with parallel or opposed spins."], "on_the_method": {"known_error": "On compounds with a large volume per atom in our tests, it missed measured formation enthalpies by 0.06 eV per atom and volumes by 1.7% on average. Its competing phases and elements may have used any of our builds. Put on one zero, their energies agreed within 0.13 meV per atom in nine of ten, but about one magnetic run in fifty ended in another state."}}, "run_times": {"relaxation_and_ground_state": ["The learned potential PET-MAD, first guess at the structure, which DFT may not use (18 atoms): 11 s on 4 vCPUs (AMD EPYC).", "Our DFT code, r²SCAN+rVV10 single point, 2 runs (18 atoms): 26 s (54 k-points, light settings) and 57 s (16 k-points, spin-polarised) on 4 vCPUs (Intel Xeon).", "Our DFT code, r²SCAN+rVV10 single point, 7 runs (18 atoms, 54 k-points, spin-polarised, light settings): 12 to 23 s each on 16 vCPUs, summing to 1.9 min.", "Our DFT code, r²SCAN+rVV10 relaxation, 2 runs (18 atoms): 13 s (175 k-points, 3 steps) and 24 s (54 k-points, 5 steps) on 16 vCPUs.", "Our DFT code, r²SCAN+rVV10 single point with band energies (18 atoms, 72 k-points, bands at 60 k-points): 35 s on 16 vCPUs (Intel Xeon).", "Our DFT code, r²SCAN+rVV10 single point with density of states (18 atoms, 36 k-points, 288-point k-mesh for the density of states): 25 s on 16 vCPUs (Intel Xeon).", "Our DFT code, r²SCAN+rVV10+SOC single point with density of states (18 atoms, 36 k-points, 288-point k-mesh for the density of states): 98 s on 16 vCPUs (Intel Xeon).", "Together these used 89 vCPU-minutes."]}}